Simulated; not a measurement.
{"material": "amorphous Si₂₇Se₇₃", "family": "selector and phase-change alloys", "design": {"base": "Se", "second": "Si", "second_percent": 27, "third": null, "third_percent": 0, "fourth": null, "fourth_percent": 0}, "nominal_atomic_percent": {"Se": 73.0, "Si": 27.0}, "method": "One cell of this glass, which learned potentials quenched from the melt and DFT then relaxed. One cell's values scatter about the glass's. The melts were cooled under a load, which was chosen to bring six trial glasses near their measured densities. So fast a quench leaves more disorder than a real glass has, and the composition may really crystallise or unmix. VASP then calculated the cells in r²SCAN+rVV10 at one k-point, without spin. A cell counts as relaxed if no force is over 0.15 eV/Å. A learned potential proposes how the ions follow a strain or a field, and directions in which it slides are pinned. That can leave one cell's modulus a fifth too high. The moduli are Voigt's averages, an upper bound. Neighbours are counted within 0.4 Å of the sum of their covalent radii but not across four-membered rings, and their means are over the atoms. The mean bond length averages each kind of bond's median. The formation energy is from the elements' crystals and molecules, whose runs had their own cutoff and k-meshes, with no correction. The electrons' responses are plain r²SCAN's. The spectrum is of independent electrons on a finer mesh, with the empty bands raised by HSE06's shift. Tauc's line is fitted where α is 100,000 to 400,000 per cm. The index is at 1550 nm, from that spectrum alone. The index leaves out the defects' absorption, below the Tauc gap or under 0.25 eV in r²SCAN. A nearly gapless cell's index can be a fifth from the others'.", "check_against_measurements": {"summary": "Against measurements on chalcogenide films and glasses, this method's mean error, and its root-mean-square error in a change, were: density 3% low and 4% (32 cases, and 1 with no value); Young's modulus 14% low and 20% (32 cases); index 7% high and 11% (18 cases); dielectric constant κ 4% high and 24% (8 cases, and 2 with no value); Tauc gap 22% low and 29% (27 cases). Over amorphous materials of all sorts, they were 1% high and 2% for 50 bond lengths, and 1% high and 13% for 53 coordination numbers. Between like materials the Tauc gap did no better than predicting no change. There were too few cases to judge dielectric constant κ. No formation energy or thermal conductivity was compared.", "properties": {"density": {"bar": "met", "least_change_taken_as_resolved": "10%"}, "Young's modulus": {"bar": "missed, with an error in a change of 20%, against a bar of 13% and 44% for predicting no change", "least_change_taken_as_resolved": "22%"}, "refractive index": {"bar": "missed, with an error in a change of 11%, against a bar of 3.5% and 22% for predicting no change", "least_change_taken_as_resolved": "13%"}, "mean bond length": {"bar": "missed, with an error in a change of 2.7% among films, against a bar of 2% and 22% for predicting no change", "least_change_taken_as_resolved": "4%"}, "mean coordination number": {"bar": "missed, with an error in a change of 13% (15% among films), against a bar of 10% and 69% for predicting no change", "least_change_taken_as_resolved": "17%"}}, "failed": {"Tauc gap, between like materials": "an error in a change of 29%, against a bar of 9% and 24% for predicting no change"}}, "atoms_in_the_cell": {"Se": 73, "Si": 27}, "density_g_per_cm3": 3.52, "youngs_modulus_gpa": 13.198, "mean_coordination": 2.54, "mean_bond_length_angstrom": 2.304, "formation_energy_ev_per_atom": -0.327, "static_dielectric_constant": 6.194, "refractive_index": 2.181, "tauc_gap_ev": 2.051, "bulk_modulus_gpa": 10.125, "shear_modulus_gpa": 5.144, "electronic_dielectric_constant": 4.858, "hse06_gap_between_levels_at_gamma_ev": 2.438, "failures": [], "structure_from_the_learned_potential": {"cubic_cell_side_angstrom": 14.633, "positions_angstrom": {"Se": [[2.888, 4.068, 9.976], [7.24, 13.81, 13.461], [13.223, 2.818, 8.946], [7.13, 13.85, 1.18], [6.533, 7.128, 14.049], [12.155, 10.347, 0.727], [7.543, 10.207, 12.077], [3.644, 14.162, 4.784], [2.089, 7.686, 6.226], [10.226, 0.925, 7.229], [0.667, 1.066, 11.155], [0.661, 3.261, 7.725], [13.76, 12.793, 13.124], [4.108, 10.983, 6.398], [10.085, 4.554, 4.172], [6.563, 5.017, 3.712], [12.411, 13.641, 9.697], [0.983, 7.06, 3.072], [11.952, 5.689, 11.032], [5.792, 7.551, 6.416], [0.939, 6.934, 11.161], [3.99, 13.837, 0.952], [10.096, 0.951, 2.303], [8.482, 9.909, 1.192], [4.885, 12.432, 11.128], [4.296, 1.478, 12.2], [4.287, 8.868, 3.297], [1.412, 10.039, 0.84], [1.267, 10.791, 4.085], [1.916, 13.856, 10.372], [8.95, 7.774, 9.928], [12.913, 9.198, 5.051], [9.87, 4.435, 8.52], [7.194, 10.344, 8.453], [13.142, 2.188, 4.742], [12.246, 0.625, 1.415], [11.13, 7.523, 2.419], [5.905, 2.048, 4.207], [8.071, 4.584, 5.435], [3.06, 6.731, 14.607], [0.747, 10.629, 7.949], [10.311, 11.182, 7.039], [3.57, 1.505, 1.34], [8.438, 4.696, 11.997], [8.548, 13.746, 9.716], [7.472, 7.109, 3.085], [3.73, 8.833, 9.367], [6.902, 2.296, 8.226], [1.172, 1.073, 7.059], [4.182, 5.236, 11.624], [9.215, 13.388, 2.077], [9.197, 4.695, 0.719], [7.118, 13.747, 6.218], [13.111, 6.286, 7.485], [13.983, 7.123, 14.471], [2.271, 3.149, 4.237], [7.289, 10.54, 4.678], [9.475, 7.913, 6.125], [4.725, 1.418, 7.86], [10.252, 7.757, 13.306], [6.677, 6.99, 9.955], [11.439, 1.054, 12.7], [1.24, 3.749, 13.25], [10.425, 11.997, 12.396], [13.495, 12.797, 6.217], [12.294, 8.25, 8.558], [5.208, 10.647, 14.616], [10.665, 2.099, 10.695], [12.851, 9.39, 11.666], [12.037, 13.072, 4.364], [1.658, 9.892, 13.123], [2.374, 13.362, 13.964], [0.706, 14.485, 3.337]], "Si": [[5.356, 9.467, 5.243], [7.044, 9.351, 14.121], [2.166, 8.668, 4.188], [5.836, 8.512, 8.476], [5.391, 0.552, 5.859], [1.238, 7.758, 0.926], [12.115, 4.811, 8.922], [0.704, 1.581, 4.839], [14.411, 10.737, 5.835], [11.3, 9.147, 6.683], [8.615, 6.197, 13.736], [9.751, 5.711, 10.427], [13.108, 0.259, 3.489], [0.004, 8.369, 12.664], [2.33, 2.559, 11.628], [10.437, 8.831, 0.678], [2.699, 9.529, 7.439], [6.183, 11.837, 12.914], [8.456, 9.909, 6.576], [2.233, 5.757, 12.705], [10.523, 0.223, 9.361], [3.464, 13.988, 12.031], [8.087, 0.367, 7.85], [9.411, 6.045, 2.548], [3.769, 1.52, 3.606], [12.314, 11.02, 13.191], [11.992, 13.6, 11.954]]}}, "structure_relaxed_by_dft": {"cubic_cell_side_angstrom": 14.545, "positions_angstrom": {"Se": [[2.85, 4.035, 9.817], [7.171, 13.74, 13.486], [13.204, 2.8, 8.863], [7.062, 13.581, 1.303], [6.493, 7.049, 13.908], [12.103, 10.224, 0.797], [7.588, 10.144, 11.989], [3.591, 14.045, 4.721], [2.081, 7.654, 6.172], [10.084, 0.853, 7.251], [0.656, 0.998, 11.021], [0.74, 3.285, 7.655], [13.736, 12.719, 13.147], [4.09, 10.951, 6.366], [10.01, 4.448, 4.178], [6.487, 4.903, 3.742], [12.346, 13.483, 9.694], [0.92, 7.043, 3.04], [11.879, 5.657, 10.927], [5.77, 7.505, 6.361], [0.902, 6.885, 11.002], [3.949, 13.668, 0.967], [9.871, 0.884, 2.567], [8.44, 9.781, 1.202], [4.97, 12.393, 10.999], [4.267, 1.477, 12.099], [4.259, 8.839, 3.237], [1.411, 9.979, 0.754], [1.296, 10.783, 4.023], [1.934, 13.714, 10.239], [8.879, 7.682, 9.857], [12.817, 9.238, 4.929], [9.797, 4.344, 8.446], [7.179, 10.269, 8.403], [13.197, 2.463, 4.718], [11.973, 0.925, 1.503], [11.085, 7.378, 2.425], [6.014, 1.88, 4.143], [8.01, 4.515, 5.463], [3.011, 6.646, 14.487], [0.719, 10.625, 7.868], [10.241, 11.169, 6.962], [3.544, 1.451, 1.308], [8.39, 4.582, 11.935], [8.482, 13.659, 9.835], [7.381, 7.003, 3.084], [3.68, 8.792, 9.316], [6.777, 2.272, 8.263], [1.257, 1.106, 6.959], [4.156, 5.183, 11.496], [9.163, 13.199, 2.186], [9.106, 4.586, 0.736], [6.95, 13.558, 6.391], [13.036, 6.257, 7.378], [13.871, 7.052, 14.335], [2.442, 3.2, 4.199], [7.222, 10.53, 4.612], [9.437, 7.883, 6.024], [4.572, 1.526, 7.737], [10.202, 7.665, 13.218], [6.599, 6.948, 9.935], [11.483, 1.112, 12.661], [1.174, 3.705, 13.086], [10.366, 12.013, 12.496], [13.476, 12.837, 6.175], [12.258, 8.233, 8.457], [5.175, 10.536, 14.463], [10.697, 2.088, 10.636], [12.726, 9.379, 11.609], [11.854, 13.332, 4.514], [1.697, 9.763, 12.961], [2.421, 13.196, 13.823], [0.638, 14.535, 3.216]], "Si": [[5.316, 9.429, 5.194], [7.029, 9.26, 14.006], [2.139, 8.639, 4.128], [5.791, 8.459, 8.424], [5.324, 0.51, 5.844], [1.208, 7.699, 0.88], [12.043, 4.769, 8.821], [0.796, 1.694, 4.755], [14.315, 10.752, 5.739], [11.245, 9.138, 6.597], [8.571, 6.101, 13.66], [9.67, 5.617, 10.349], [12.993, 0.514, 3.499], [14.528, 8.301, 12.527], [2.298, 2.523, 11.476], [10.389, 8.701, 0.704], [2.663, 9.501, 7.386], [6.202, 11.766, 12.818], [8.404, 9.868, 6.496], [2.201, 5.703, 12.555], [10.463, 0.174, 9.379], [3.485, 13.886, 11.892], [7.953, 0.328, 7.951], [9.325, 5.941, 2.561], [3.841, 1.486, 3.55], [12.254, 10.967, 13.2], [11.976, 13.543, 11.967]]}}, "run_times": ["melt and quench on a learned NEP in LAMMPS, and an anneal on PET-MAD-S 1.6, 6 runs (100 atoms): 816 to 868 s each on 4 vCPUs (AMD EPYC).", "r²SCAN+rVV10 relaxation in VASP, 6 runs (100 atoms): 466 to 1,747 s each on 16 vCPUs (AMD EPYC).", "r²SCAN response to a field in VASP, 4 runs (100 atoms): 1,886 to 2,504 s each on 16 vCPUs (AMD EPYC).", "r²SCAN+rVV10 force constants in VASP, 4 runs (100 atoms): 440 to 682 s each on 16 vCPUs (AMD EPYC, Intel Xeon).", "r²SCAN+rVV10 elastic constants in VASP, 6 runs (100 atoms): 993 to 2,201 s each on 16 vCPUs (AMD EPYC, Intel Xeon).", "HSE06 levels in VASP, 4 runs (100 atoms): 145 to 238 s each on 16 vCPUs (AMD EPYC, Intel Xeon).", "r²SCAN optical spectrum in VASP, 4 runs (100 atoms): 355 to 751 s each on 16 vCPUs (AMD EPYC, Intel Xeon)."]}